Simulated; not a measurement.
{"formula": "Ti4InGeN2", "space_group": "P-6m2", "property": "relaxed structure and formation energy", "method": {"name": "r²SCAN", "program": "dft", "known_error": "On compounds other than oxides and halides in our tests, it missed measured formation enthalpies by 0.06 eV per atom and volumes by 1.6% on average. Its competing phases and elements may have used any of our builds. Put on one zero, their energies agreed within 0.13 meV per atom in nine of ten, but about one magnetic run in fifty ended in another state."}, "notes": ["A learned potential took the relaxation's first steps, and DFT finished it. No distortion of lower symmetry was looked for, except any that an order of spins or orbitals brings, so the crystal may be unstable against one.", "The hull is built from a list of measured and predicted phases of these elements, in the same method. Most of those were relaxed by a learned potential and then loosely by DFT, which in a few left the potential's cell as it was.", "In our tests the cohesive energies of 22 transition metals missed by 0.4 eV per atom on average, and a compound carries its elements' errors in proportion.", "The states at the Fermi level are averaged over about 0.1 eV.", "A label such as Ti1 counts that element's sites, in the structure's order.", "Our list of phases has no other structure of this formula, so none was compared."], "values": {"formation_energy_eV_per_atom": -1.252, "energy_above_hull_meV_per_atom": 39, "cohesive_energy_eV_per_atom": 5.58, "band_gap_eV": 0.0, "states_at_fermi_level_per_eV_per_atom": 0.53, "unenhanced_sommerfeld_coefficient_mJ_per_K2_per_mol_of_atoms": 1.26, "density_g_per_cm3": 6.24, "volume_Å3_per_atom": 13.53, "magnetic_order": "none", "dimensions_of_bonding": 3, "is_polar": false, "nearest_neighbours_Å": {"Ti–N": 2.08, "Ti–Ge": 2.69, "Ti–In": 2.98}, "neighbours": {"Ti1": "3 N at 2.11 Å, 3 Ge at 2.69 Å and 9 Ti (3 at 2.86 and 6 at 3.06 Å)", "Ti2": "3 N at 2.08 Å, 9 Ti (3 at 2.86 and 6 at 3.06 Å) and 3 In at 2.98 Å", "In": "6 Ti at 2.98 Å and 6 In at 3.06 Å [anticuboctahedron]", "Ge": "6 Ti at 2.69 Å and 6 Ge at 3.06 Å [anticuboctahedron]", "N": "6 Ti (3 at 2.08 and 3 at 2.11 Å) [NTi₆ octahedron, angles 86 to 95°]"}, "lowest_mixture_of_other_formulas": [{"formula": "InTi4N3", "space_group": "P6_3/mmc", "share_of_atoms": 0.5, "formation_energy_eV_per_atom": -1.591, "structure_is_by_analogy": true}, {"formula": "Ti5Ge3N", "space_group": "P6_3/mcm", "share_of_atoms": 0.375, "formation_energy_eV_per_atom": -1.053, "structure_is_by_analogy": true}, {"formula": "Ti2InN", "space_group": "P6_3/mmc", "share_of_atoms": 0.083, "formation_energy_eV_per_atom": -1.21, "structure_is_from": "the Materials Project"}, {"formula": "In", "share_of_atoms": 0.042}], "energy_above_that_mixture_meV_per_atom": 39}, "structure": {"cell": {"a": 3.056, "c": 13.38}, "sites": [["Ti", "2g", 0, 0, 0.3478], ["Ti", "2h", "1/3", "2/3", 0.1792], ["In", "1a", 0, 0, 0], ["Ge", "1d", "1/3", "2/3", 0.5], ["N", "2i", "2/3", "1/3", 0.2614]], "relaxed_in": "r²SCAN", "before_relaxation": {"source": "a calculated one from the Open Quantum Materials Database", "space_group": "P-6m2", "cell": {"a": 3.06, "c": 13.444}, "sites": [["Ti", "2g", 0, 0, 0.3469], ["Ti", "2h", "1/3", "2/3", 0.1782], ["In", "1a", 0, 0, 0], ["Ge", "1d", "1/3", "2/3", 0.5], ["N", "2i", "2/3", "1/3", 0.2604]]}}, "notes_on_the_results": {"notes": ["Through its 3 N, each Ti shares edges with 3 Ti, and corners with 9 Ti (Ti–N–Ti 93 to 179°). That count leaves out In and Ge.", "The formation energy is relative to ω-Ti (lower in r²SCAN than its usual form), tetragonal In, diamond Ge and N₂ molecules.", "No lower state came from starting with parallel or opposed spins."]}, "run_times": {"relaxation_and_ground_state": ["The learned potential PET-MAD, first guess at the structure, which DFT may not use (8 atoms): 16 s on 4 vCPUs (AMD EPYC).", "r²SCAN single point, 10 runs (8 atoms): from 9 s (432 k-points, light settings) to 17 s (432 k-points, spin-polarised, light settings) on 4 vCPUs (AMD EPYC), summing to 2.3 min.", "r²SCAN single point, 2 runs (16 atoms, 288 k-points, spin-polarised, light settings): 12 to 20 s each on 16 vCPUs (AMD EPYC).", "r²SCAN relaxation (8 atoms, 432 k-points, 6 steps): 17 s on 4 vCPUs (AMD EPYC).", "r²SCAN relaxation (8 atoms, 1,024 k-points, 5 steps): 10 s on 16 vCPUs (AMD EPYC).", "r²SCAN single point with band energies (8 atoms, 507 k-points, bands at 164 k-points): 16 s on 4 vCPUs (AMD EPYC).", "Together these used 24 vCPU-minutes."]}}